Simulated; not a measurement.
{"film": "Cu", "face": "Cu(111)", "precursor": "Cu(dmap)2", "co_reactants": ["O2"], "abbreviations": {"Hdmap": "1-dimethylamino-2-propanol, C5H13NO", "dmap": "1-dimethylamino-2-propoxide, C5H12NO"}, "about": "A calculated cycle of thermal atomic layer deposition (ALD), in growth on one face of the film itself, so it says nothing of nucleation on another material. Its values are calculated, and use a measurement only where they say so. The precursor and the process may never have been tried, and volatility wasn't calculated. * marks an adsorbed species, (g) a gas and (s) a solid. Formulas show which atoms are joined, and no multiple bonds.", "caveat": "In rev-vdW-DF2's tests of this slab with Cl, CO and an adatom, a finer k-mesh than the energies' moved an energy of adsorption by up to 0.02 eV (1.4%), a wider cell (where the site was the same) by 0.03 eV (2.2%), and more held layers by 0.04 eV (3.0%), where the percentages are of those energies' mean size.", "series": ["Thermal ALD on Cu(111) with O2, in which the metal's precursor changes", "Thermal ALD on Cu(111) from Cu(dmap)2, in which the co-reactant changes", "Thermal ALD from Cu(dmap)2 and O2, in which the film or its face changes"], "conditions": "Cu(dmap)2 at 10 Pa for 2 s, then O2 at 100 Pa for 10 s, each followed by 5 s in vacuum.", "method": {"slab": "The slab was cut from the crystal at rev-vdW-DF2's lattice (a = 3.608 Å), and is 6.2 Å thick, with its lowest 50% of atoms held.", "dft": "Plane-wave PAW DFT in our DFT code. Each adsorbed fragment and each step was calculated alone on a slab about 11 to 14 Å wide. Learned potentials proposed poses and paths, and rev-vdW-DF2 gave the structures and the adsorbates' harmonic vibrations. r²SCAN+rVV10, optB88-vdW and RPBE are single points on those. optB88-vdW is close kin to rev-vdW-DF2, so their agreement shows little. RPBE has no dispersion, and can leave a molecule unbound on those structures, which acts as a false barrier to its landing, so its kinetics means little for bulky precursors.", "network": "The steps were listed by rule: the loss of each ligand, the scissions of small fragments, chosen transfers of H and of ligands, and the ways to volatile products. A step outside that list may be faster. A metal complex or silane that any of our cycles doses is taken only in the pose in which it lands, even where a step makes it on the face. Some have a form that is lower by 0.2 to about 2 eV, so such a step can be far too slow. A larger ligand breaks down only by the one or two routes that a rough search with the learned potential PET-MAD found easiest, and takes H in one order. That choice matters: for one Ru precursor, adding other cycles' carbon fragments cut the growth 7 to 600 times, and the precursor's own deposition thousands of times.", "rates": "Harmonic transition-state theory, on the adsorbates' own modes less a saddle's lowest, with those under 50 cm⁻¹ raised to that, and ideal gases with their full entropy. There's no tunnelling, and equivalent paths count once. Diffusion and a molecule's landing in its adsorbed state are assumed to have no barrier. An atom joins or leaves a solid, with no barrier, as a bare adatom. On a flat face a lone one usually lies well above the solid, so the last ligand may leave more easily at a real step or island. A metal atom can also do so with one of the face's O, as at a kink, and in a further run with one halogen. Either can give etching, which may or may not be real. Where DFT's layers of a compound film's own elements, or of Al or Zn, gather into islands, atoms also pass straight between those and the solids, which can speed etching as well as growth, though a step's values are a lone adatom's. Other atoms first have to leave theirs.", "simulation": "Our own mean-field rate equations, with 15 sites a nm² and nothing fitted to measurements, ran from the clean face for up to 100 cycles. Residues can go on building up for thousands, so even a growth that isn't marked as still changing may later fall, or stop. By-products never return, one with a metal, Si or B but no C or H leaves no faster than its vapour pressure in that functional allows (where it isn't also a reactant, and the calculated solids and 100 Pa of O2 can make it up; RPBE's is often many powers of ten above the others', and can give false etching), and the face keeps its structure. In a cycle, residues stay on top and block the face, and a solid that their chemical potentials favour is only noted. The precursor was also run by itself, on the steps that all its cycles on this face share, and once more with its metal's carbides, nitrides, oxides and phosphides free to grow and one atomic layer of the film within reach. Any carbon of its own can also become graphite, with no barrier, in a third such run, and in no other. In those three its own O, and its N except on a nitride, are crowded as its other fragments are. No other solid has a surface of its own, so the model can miss the growth of an oxide that ends a real window. The cycles ended sooner only where they repeated exactly, or were very slow to integrate. Any others are marked as still changing if their deposit varied by over 5% plus 0.005 atoms a nm² in the last 30, unless they swing. A swing's mean can depend on the time steps. Bare foreign adatoms that are under 1e-20 a site name no solid, unless the face also holds islands of them, or bare carbon chains.", "crowding": "A fragment's binding weakens as in DFT's layers of it, or of one with the same two or more atoms other than H, and steeply beyond the densest, which a small cell can make too sharp for a large ligand. Any other, and NH3, is raised by the layer's spreading pressure times its van der Waals footprint, and if it's volatile by at most its binding. Any attraction in DFT's layers is left out, unless single atoms gather into islands. A gas with a calculated vapour pressure counts as volatile above 1e-4 Pa, a sharp switch that can itself start or stop the growth. Only this cycle's own layers lend their curves, so another cycle on this face may crowd the same fragment differently. A molecule that may lie on top of the layer takes almost no room, so one that evaporates slowly can pile up past a layer. A metal complex's saddle is raised as its reactants are, and any other by the mean of its two sides. There are no hydrogen bonds between unlike species, so NH3 and H2O are hindered too much. In 5678 of our rev-vdW-DF2 calculations of a fragment or a saddle in a layer of another, made after this rule was chosen, the mean rise was 0.52 eV, and 0.80 eV by this rule, whose mean error was 0.50 eV (77% of the rises' mean size). 40% of those layers were of O, CO, Cl or F, and 75% on pure metals. A full layer can jam, since a step's products need their whole size in it, which can give a false lack of growth. Growth can be very sensitive to those sizes: making one residue 7% smaller cut one cycle's a hundredfold, and giving fragments that differ only in H their own sizes, in place of one, moved some onsets by over 200 K, in several functionals alike. The model also assumes that H crowds only H, that bare metal atoms crowd only each other, that a co-reactant's own O, N, halogen, Si, B, Al or Zn species crowd only each other (but for O beside a halide or oxide precursor), and that all the rest crowd each other. In DFT's layers those groups do crowd each other. The assumption stands in for a real layer's defects and for reactions on top of it, so the groups' amounts can add up to more than a real face holds. One further run has a single group. Where a layer was calculated in two cells, and its lone fragment binds more strongly in the wider one than in the narrower, that gain is left out, as is any smaller repulsion."}, "checks_against_measurements": ["This model missed our pass mark against published processes (70% of each outcome right, and temperatures within 50 K, better than guessing their median and 75% in order). So did an earlier version, whose cases guided its changes. It ran at its own doses, on flat faces, and is fitted to no case, but wasn't built blind to any. Growth counted, self-limited or not, at any temperature that the paper tried, unless one foreign solid stayed favoured. The figures are rev-vdW-DF2's. Its new cases are too few for a pass. Of 6 processes that grew the metal, it grew it in 3, but all of those are just old cases with one more dose. In 6 that grew an oxide or a nitride, it grew no metal, but nothing else either. For 7 precursors, its temperatures of decomposition were a mean 219 K from the published ones (42% of the absolute temperature; +162 K with its sign), or 120 K (23%; +40 K) if their carbon can become graphite, against 85 K for guessing their median. Many of the published ones are only upper bounds, and one is disputed. On the old cases, which are no test of the changes, it grew the metal in 19 of the 24 that did (RPBE in 4, and rev-vdW-DF2 in 2 if every adsorbate crowds every other), and wrongly in 3 of the 11 that didn't. It was off by 78 K (16%; +58 K) in 18 lowest reported temperatures of growth, against 47 K for guessing, and by 267 K (50%; +255 K) in 8 of decomposition, or 126 K (24%; +37 K) with graphite, against 86 K. Temperatures outside 50 to 650 °C count as those ends, and without graphite 9 of the 15 precursors didn't decompose below 650 °C. Most of the processes that grew the metal burn the ligands of Ru, Rh or Ir, and none confirms the model's growth from a chloride, or of a silicide or an aluminide.", "The model also missed our pass mark on published processes for Co, Cu, Ni, Pt, W and four nitrides, with no silicide or aluminide among them. They were listed beforehand, but the model was then changed after runs on closely related cycles, and a few weren't calculated. In rev-vdW-DF2 it grew the metal in 13 of 15 that did (7 if every adsorbate crowds every other, and 4 in RPBE), though two of those were only a Cu precursor's own decomposition. The count stayed at 13 until more of nitrogen's steps were added, which made it 14, but that came after these results had been seen, so the gain is no test. It grew the metal in just 2 of 12 more that had been set aside as poorer tests. It grew a conducting nitride in 2 of 10 that did, and only from 450 °C. Of 28 that gave an oxide, another nitride or nothing, it wrongly grew the conductor in 11 (4 with that crowding), and nothing in 14. With O₂ or O₃ as the only co-reactant, all 12 processes of Co, Cu, Ni and W really gave oxides, but it gave the metal in 7. It was off by a mean 122 K (23% of the absolute temperature; +89 K with its sign) in 11 lowest reported temperatures of growth, most of all on the nitrides, against 79 K for guessing their median. In 11 temperatures of decomposition, many only bounds and none on Cu or Ni, it was off by 264 K (51%; +264 K), or 135 K (26%; +84 K) with graphite, against 66 K. Those figures count as 650 °C the 2 that didn't grow below that, and the 7 that didn't decompose (1 with graphite).", "Against the tabulated enthalpies of 26 whole reactions of 12 precursors (halides, carbonyls and RuO₄), for each molecule of precursor, the mean absolute error was 1.57 eV (47% of the mean size) in rev-vdW-DF2, 1.59 (47%) in r²SCAN+rVV10, 1.94 (57%) in optB88-vdW and 1.76 (52%) in RPBE. Every one was too far uphill in every method, so the methods' spread doesn't show this error. VASP repeated three of them in all but RPBE, and was a further 0.05 to 0.36 eV uphill (2% to 13% of the error). In rev-vdW-DF2, 93 differences between them of over 0.3 eV (5.1 on average) were 15% off, and 95% had the right sign. So rev-vdW-DF2 missed our pass mark (0.5 eV and 15%). For 3 that burn two precursors' ligands, the mean absolute error was 5.53 eV (8.9% of the mean size) in rev-vdW-DF2, 4.46 (7.1%) in r²SCAN+rVV10, 5.67 (9.1%) in optB88-vdW and 4.88 (7.8%) in RPBE. So rev-vdW-DF2 missed our pass mark (the same).", "Against 15 barriers of small molecules on Ru, Rh, Ir and NiAl, derived from measurements (three are those of functionals that match molecular beams, one of them RPBE), the mean absolute error was 0.41 eV (46% of the mean size) in rev-vdW-DF2, 0.50 (55%) in r²SCAN+rVV10, 0.35 (39%) in optB88-vdW and 0.16 (18%) in RPBE. On average rev-vdW-DF2 put the 7 from the gas 0.56 eV (77%) too low, the 5 splittings on the surface 0.29 eV (31%) too low and the 3 recombinations 0.28 eV (22%) too high. In rev-vdW-DF2, 29 differences between them of over 0.2 eV (0.87 on average) were 58% off, and 86% had the right sign. So rev-vdW-DF2 missed our pass mark (0.2 eV and 25%, with differences under 50% off and 85% right in sign). RPBE met it. Trends between faces are barely tested. No measured case had a halogen, a precursor or a large ligand, or was on Mo or a silicide.", "Against 9 binding energies of H, O and small molecules on Ru, Rh and Ir, derived from measurements, the mean absolute error was 0.33 eV (29% of the mean size) in rev-vdW-DF2, 0.49 (43%) in r²SCAN+rVV10, 0.33 (29%) in optB88-vdW and 0.29 (25%) in RPBE. In rev-vdW-DF2, all of them were too strong. RPBE's error is mostly that of NH₃ and two alkanes, which it binds too weakly or not at all. In rev-vdW-DF2, 7 differences between them of over 0.2 eV (0.61 on average) were 25% off, and 100% had the right sign. So rev-vdW-DF2 missed our pass mark (0.2 eV and 25%, with differences under 50% off and 85% right in sign). Trends between faces are barely tested. No measured case had a halogen, a precursor or a large ligand, or was on Mo or a compound."], "this_network": {"fragments": 122, "steps": {"with a saddle": 230, "with no saddle on their lowest proposed path": 3, "with an estimated top": 1}, "layers": 18}, "how_steps_are_given": "Each functional's list is the reaction energy and the barrier (electronic, in eV), and log10 of the rate constant per second at 200, 300 and 400 °C. All are for the bare face, and count from reactants that lie apart, so crowding changes them. A rate is the constant times each reactant's coverage, and a landing's is for one site at its dose's pressure. The bonds and the prefactor are rev-vdW-DF2's, and the prefactor goes with the electronic barrier at 300 °C. The lists of fastest steps rank only scissions, chosen transfers and desorption, and not additions or most other reverse steps, which may be faster.", "cycle": {"simulation": "rev-vdW-DF2's at 150 °C", "outcome": "unlimited growth", "its last cycle's balance for each Cu atom, to two figures, without traces but with side reactions, which an endless supply of gas can make huge": "Cu(dmap)2(g) → Cu(s) + 0.047 Hdmap(g) + 1.9 CH3N(CH3)CH2C(CH3)O(g) + 0.95 H2(g)", "route": "One closed route along that cycle's net flows, for one unit of Cu. Others run beside it, so its net reaction needn't be the balance. On balance this route takes up no O2.", "net": {"reaction": "Cu(dmap)2(g) → Cu(s) + 2 CH3N(CH3)CH2C(CH3)O(g) + H2(g)", "electronic energy, and free energy at 200, 300 and 400 °C with each gas at 1 bar, in eV": {"rev-vdW-DF2": [0.31, -1.78, -2.15, -2.52], "r²SCAN+rVV10": [0.69, -1.4, -1.77, -2.14], "optB88-vdW": [0.39, -1.7, -2.07, -2.44], "RPBE": [-0.35, -2.44, -2.81, -3.18]}, "agreement": "The functionals agree on the sign at 300 °C, where they differ by up to 1.04 eV, or 47% of its mean size.", "by_other_methods": {"about": "Enthalpy at 298 K, partly from measurement. The gases and the solid's free atoms are in each method, in Gaussians, with rev-vdW-DF2's vibrations. The atoms condense by their elements' measured enthalpies of sublimation (CRC Handbook, 2000), and a compound forms from its elements in rev-vdW-DF2. It has no spin–orbit coupling, whose lowering of a heavy atom would put deposition further downhill. No rate or simulation uses it. Against the tabulated enthalpies of 12 reductions of gaseous halides and oxides by H₂, the mean absolute error was 0.46 eV (20% of the mean size) in ωB97M-V, 0.55 (23%) in ωB97M(2) and 0.35 (15%) in CCSD(T). So ωB97M-V missed our pass mark (0.5 eV and 15%). On the 26 reactions by which the slabs' methods were checked, the mean absolute error was 0.72 eV (21% of the mean size) in ωB97M-V, 0.85 (25%) in ωB97M(2) and 0.32 (9.4%) in CCSD(T). On the 3 that burn ligands, the mean absolute error was 1.68 eV (2.7% of the mean size) in ωB97M-V, 1.68 (2.7%) in ωB97M(2) and 0.32 (2.1%) in CCSD(T) (on the 1 that gave a value). No scored case had Rh or Ir.", "enthalpy_at_25_°C_eV": {"ωB97M-V": 0.3, "ωB97M(2)": 0.35}}}, "doses": [{"dose": "Cu(dmap)2", "sum": "Cu(dmap)2(g) → Cu(s) + 2 CH3N(CH3)CH2C(CH3)O(g) + H2(g)", "steps": [{"step": "Cu(dmap)2(g) → Cu(dmap)2*", "rev-vdW-DF2": [-2.25, 0.0, 3.7, 3.7, 3.6], "r²SCAN+rVV10": [-2.65, 0.0, 3.7, 3.7, 3.6], "optB88-vdW": [-2.51, 0.0, 3.7, 3.7, 3.6], "RPBE": [0.02, 0.02, -2.1, -1.9, -1.8]}, {"step": "Cu(dmap)2* → Cu(CH3N(CH3)CH2C(CH3)O)(dmap)* + H*", "rev-vdW-DF2": [0.14, 0.81, 6.4, 7.6, 8.5], "r²SCAN+rVV10": [0.08, 0.78, 6.6, 7.8, 8.7], "optB88-vdW": [0.21, 0.86, 5.8, 7.1, 8.1], "RPBE": [-0.06, 0.95, 4.8, 6.4, 7.4], "bonds_at_the_saddle": "C–H 1.72 Å", "log10_prefactor": 14.7}, {"step": "Cu(CH3N(CH3)CH2C(CH3)O)(dmap)* → Cu(dmap)* + CH3N(CH3)CH2C(CH3)O*", "note": "Its lowest proposed path had no saddle. Any further barrier is the height of a pose on that path over the lowest one.", "rev-vdW-DF2": [0.1, 0.14, 11.6, 11.9, 12.1], "r²SCAN+rVV10": [0.0, 0.1, 12.1, 12.5, 12.7], "optB88-vdW": [0.13, 0.13, 11.3, 11.6, 11.9], "RPBE": [0.32, 0.37, 9.3, 10.0, 10.5], "log10_prefactor": 13.2}, {"step": "Cu(dmap)* → Cu* + dmap*", "rev-vdW-DF2": [0.28, 0.6, 7.0, 8.0, 8.8], "r²SCAN+rVV10": [0.29, 0.63, 6.6, 7.7, 8.5], "optB88-vdW": [0.26, 0.57, 7.2, 8.2, 8.9], "RPBE": [0.52, 0.63, 6.7, 7.8, 8.5], "bonds_at_the_saddle": "Cu–N 3.01 Å", "log10_prefactor": 13.3}, {"step": "dmap* → CH3N(CH3)CH2C(CH3)O* + H*", "rev-vdW-DF2": [0.72, 1.18, 2.8, 4.7, 6.1], "r²SCAN+rVV10": [0.82, 1.28, 1.8, 3.8, 5.3], "optB88-vdW": [0.74, 1.22, 2.4, 4.4, 5.8], "RPBE": [0.42, 1.1, 3.7, 5.4, 6.7], "bonds_at_the_saddle": "C–H 1.68 Å", "log10_prefactor": 15.1}, {"step": "CH3N(CH3)CH2C(CH3)O* → CH3N(CH3)CH2C(CH3)O(g)", "times": "2", "rev-vdW-DF2": [0.86, 0.86, 9.5, 10.9, 11.9], "r²SCAN+rVV10": [1.2, 1.2, 5.9, 8.0, 9.4], "optB88-vdW": [1.0, 1.0, 8.0, 9.7, 10.9], "RPBE": [-0.52, 0.0, 13.0, 13.1, 13.1], "log10_prefactor": 18.5}, {"step": "2 H* → H2*", "rev-vdW-DF2": [0.37, 0.91, 4.5, 6.2, 7.4], "r²SCAN+rVV10": [0.67, 1.01, 3.6, 5.4, 6.7], "optB88-vdW": [0.27, 0.94, 4.3, 6.0, 7.2], "RPBE": [0.19, 0.94, 4.3, 6.0, 7.2], "bonds_at_the_saddle": "H–H 1.00 Å", "log10_prefactor": 14.2}, {"step": "H2* → H2(g)", "rev-vdW-DF2": [0.04, 0.04, 11.2, 11.1, 11.0], "r²SCAN+rVV10": [0.05, 0.05, 11.1, 11.1, 11.0], "optB88-vdW": [0.05, 0.05, 11.1, 11.0, 11.0], "RPBE": [-0.02, 0.0, 11.9, 11.6, 11.5], "log10_prefactor": 11.4}, {"step": "Cu* → Cu(s)", "reaction_energy_eV": {"rev-vdW-DF2": -0.81, "r²SCAN+rVV10": -0.97, "optB88-vdW": -0.76, "RPBE": -0.7}}]}]}, "competing_reactions": {"fastest_steps_of_each_reactant_and_ligand": {"Cu(dmap)2*": [{"step": "Cu(dmap)2* → Cu(dmap)* + dmap*", "rev-vdW-DF2": [-0.47, 0.26, 9.4, 9.9, 10.2], "r²SCAN+rVV10": [-0.74, 0.14, 10.6, 10.9, 11.1], "optB88-vdW": [-0.4, 0.27, 9.3, 9.8, 10.2], "RPBE": [-0.17, 0.59, 5.8, 6.9, 7.7], "bonds_at_the_saddle": "Cu–O 2.57 Å", "log10_prefactor": 12.1}, {"step": "Cu(dmap)2* → Cu(CH3N(CH3)CH2C(CH3)O)(dmap)* + H*", "values": "as above"}, {"step": "Cu(dmap)2* + O* → Cu(CH3N(CH3)CH2C(CH3)O)(dmap)* + OH*", "rev-vdW-DF2": [-0.42, 0.83, 6.2, 7.5, 8.5], "r²SCAN+rVV10": [-0.42, 0.98, 4.7, 6.2, 7.3], "optB88-vdW": [-0.37, 0.86, 5.9, 7.3, 8.2], "RPBE": [-0.64, 0.86, 6.0, 7.3, 8.2], "bonds_at_the_saddle": "C–H 1.45 Å, H–O 1.15 Å", "log10_prefactor": 14.8}, {"step": "Cu(dmap)2* → Cu(dmap)2(g)", "rev-vdW-DF2": [2.25, 2.25, -5.4, -1.3, 1.5], "r²SCAN+rVV10": [2.65, 2.65, -9.7, -4.8, -1.5], "optB88-vdW": [2.51, 2.51, -8.2, -3.6, -0.4], "RPBE": [-0.02, 0.0, 13.0, 13.1, 13.1], "log10_prefactor": 18.4}], "O2*": [{"step": "O2* → 2 O*", "rev-vdW-DF2": [-2.51, 0.09, 12.3, 12.4, 12.5], "r²SCAN+rVV10": [-2.81, 0.12, 12.0, 12.2, 12.4], "optB88-vdW": [-2.51, 0.08, 12.4, 12.6, 12.6], "RPBE": [-2.35, 0.13, 11.9, 12.1, 12.3], "bonds_at_the_saddle": "O–O 1.74 Å", "log10_prefactor": 13.3}, {"step": "O2* → O2(g)", "rev-vdW-DF2": [0.99, 0.99, 6.3, 8.0, 9.2], "r²SCAN+rVV10": [1.16, 1.16, 4.5, 6.6, 8.0], "optB88-vdW": [1.06, 1.06, 5.6, 7.4, 8.7], "RPBE": [0.18, 0.18, 13.0, 13.1, 13.1], "log10_prefactor": 16.8}], "dmap*": [{"step": "dmap* → CH3N(CH3)CH2C(CH3)O* + H*", "values": "as above"}]}, "the_precursor_alone": {"about": "One dose and purge of the precursor on the clean face at 400 °C, in rev-vdW-DF2's simulation.", "gases_given_off_less_taken_up_per_nm2": {"CH3N(CH3)CH2C(CH3)O(g)": 250000, "Cu(dmap)2(g)": -120000, "H2(g)": 120000, "Hdmap(g)": 360}, "left_on_each_nm2": {}, "one_of_its_routes": "Cu(dmap)2(g) → Cu(s) + 2 CH3N(CH3)CH2C(CH3)O(g) + H2(g)", "steps": [{"step": "Cu(dmap)2(g) → Cu(dmap)2*", "values": "as above"}, {"step": "Cu(dmap)2* → Cu(dmap)* + dmap*", "values": "as above"}, {"step": "Cu(dmap)* → Cu* + dmap*", "values": "as above"}, {"step": "dmap* → CH3N(CH3)CH2C(CH3)O* + H*", "times": "2", "values": "as above"}, {"step": "CH3N(CH3)CH2C(CH3)O* → CH3N(CH3)CH2C(CH3)O(g)", "times": "2", "values": "as above"}, {"step": "2 H* → H2*", "values": "as above"}, {"step": "H2* → H2(g)", "values": "as above"}, {"step": "Cu* → Cu(s)", "values": "as above"}]}, "by_thermodynamics": {"about": "Each reactant's most favourable overall reaction by itself or with the film, whatever its rate, among the calculated solids and this network's gases, by rev-vdW-DF2's free energy at 300 °C.", "Cu(dmap)2": {"reaction": "Cu(dmap)2(g) → Cu(s) + 3 C(s) + CO2(g) + N2(g) + 6 CH4(g)", "electronic energy, and free energy at 200, 300 and 400 °C with each gas at 1 bar, in eV": {"rev-vdW-DF2": [-3.91, -9.41, -10.43, -11.43], "r²SCAN+rVV10": [-3.74, -9.24, -10.25, -11.26], "optB88-vdW": [-3.98, -9.49, -10.5, -11.51], "RPBE": [-5.63, -11.13, -12.14, -13.15]}, "agreement": "The functionals agree on the sign at 300 °C, where they differ by up to 1.89 eV, or 17% of its mean size."}, "O2": {"reaction": "4 Cu(s) + O2(g) → 2 Cu2O(s)", "electronic energy, and free energy at 200, 300 and 400 °C with each gas at 1 bar, in eV": {"rev-vdW-DF2": [-2.82, -2.08, -1.93, -1.79], "r²SCAN+rVV10": [-2.95, -2.21, -2.06, -1.92], "optB88-vdW": [-3.21, -2.47, -2.33, -2.18], "RPBE": [-1.99, -1.24, -1.1, -0.95]}, "agreement": "The functionals agree on the sign at 300 °C, where they differ by up to 1.23 eV, or 66% of its mean size."}}, "decomposition_in_the_gas": {"method": "Single points in Gaussian bases in our DFT code, on PBE0-D3(BJ) structures, for the single steps that a search with the learned potential OrbMol-v2 found likeliest. Saddles have transition-state theory's rates, and bonds that break without one a ceiling, from rejoining at every collision. The rates are for 10 Pa of the vapour in 100 Pa of N2, and are forward ones alone, so less is lost where the products rejoin. Surfaces, chains and routes of several steps aren't counted, and can be far faster. Against 5 measured rates of silanes' and aluminium alkyls' eliminations at high pressure, the rates were off by a mean factor of 18.1 in ωB97M-V, 19.8 in PBE0-D3(BJ) and 86.0 in r²SCAN-D4. As free-energy barriers, in ωB97M-V, 8 differences between them of over 0.2 eV (0.68 on average) were 29% off, and 100% had the right sign. So ωB97M-V missed our pass mark (tenfold, with differences under 50% off and 85% right in sign). No transition metal's rate was checked, nor the slowing at low pressure. These rates aren't in the simulation.", "Cu(dmap)2": {"fastest_at_400_°C": "Cu(dmap)2 → CuH(dmap) + CH3N(CH3)CH2C(CH3)O", "log10 of the calculated channels' forward rate per second at 200, 300 and 400 °C": {"ωB97M-V": [-3.4, -0.4, 1.7], "PBE0-D3(BJ)": [-2.5, 0.4, 2.4], "r²SCAN-D4": [-1.3, 1.3, 3.2], "ωB97M(2)": [-3.2, -0.2, 1.9]}}, "O2": {"fastest_at_400_°C": "O2 → 2 O", "log10 of a ceiling on the calculated channels' forward rate per second at 200, 300 and 400 °C": {"ωB97M-V": [-48.3, -38.7, -32.0], "PBE0-D3(BJ)": [-49.1, -39.4, -32.5], "r²SCAN-D4": [-51.4, -41.2, -34.1], "ωB97M(2)": [-47.9, -38.4, -31.7], "CCSD(T)": [-45.8, -36.6, -30.2]}}}}, "simulated_growth": {"about": "Simulated every 25 °C. Growth is the metal's atoms a nm² in the last cycle, and counts from 0.15. It's unlimited, as in chemical vapour deposition, if it's over 30 or if a dose of the precursor by itself still deposits over a quarter as much after 200 to 1,900 s of it, on the shared steps, which lack any traps or routes that this cycle's add. That deposit may then still be changing, by tenfold or more. What one reactant deposits otherwise is named at about that share, and etching is a net loss of the metal. Such rates assume an endless supply of gas. Self-limited growth needn't be saturated, since the cycle may clear the residues that stop a reactant by itself. A window is where growth is self-limited, the metal's share of the deposit is within 9 at.% of the film's, the precursor doesn't go on depositing with its residues, and no foreign solid is named. One is named only if it's favoured at the end of every dose (in unlimited growth, of the precursor's), among the elements and the incomplete set of compounds, nearly all binary, that were calculated. The face also has to hold over one atom a nm² of each of its foreign elements, even if only in whole ligands, so a solid may be favoured within a window too. Of several, the one that gains most for each of its atoms is named, though another may be more stable. All four functionals put every checked deposition from a halide, a carbonyl or RuO4 too far uphill, by about half of its enthalpy's mean size, so a lack of growth, or etching, may be false even where they agree.", "doubt": "Published ALD with this precursor runs at 80 to 175 °C, so any deposition by itself there, and the unlimited growth that follows from it, are probably false. With O2 or O3 alone, all 12 checked published processes of Co, Cu, Ni and W gave oxides, which can't grow in these cycles, so the growth of metallic Cu is probably false. As the precursor lands, a ligand already lets go of much of its hold on the metal, so its binding includes that, and its first barriers aren't those of the whole molecule. Whether a search finds such a form is partly chance, and can make similar precursors' binding differ by over 2 eV. The precursor's carbon has no sink in the model's main runs, so any that stays shuts the face, and limits the growth by assumption. A lack of deposition by the precursor alone, or a window's upper end, is therefore no sign that it's stable. In the other limit, if its carbon can also become graphite with no barrier, which may be too easy, the precursor alone first goes on depositing at 50 °C in rev-vdW-DF2. Only bare C atoms and chains become graphite, so any other fragments can jam the face, and delay that by over 100 K. Near or below the simulated amounts of O*, DFT's layers rebuild the face or react, so their saturation is unsure, and a real face may go on reacting.", "rev-vdW-DF2": {"outcomes": {"50 to 100 °C": "no growth of Cu, with solid CuO favoured", "125 °C": "no growth of Cu, with solid C favoured", "150 to 350 °C": "unlimited growth", "375 °C": "unlimited growth, with solid C favoured", "400 to 650 °C": "unlimited growth"}, "°C": [100, 150, 200, 250, 300, 350, 400], "Cu in a cycle": [0, 2000, 13000, 62000, 130000, 130000, 120000], "Cu from the precursor alone, with no sink for its carbon": [1000, 2500, 14000, 65000, 130000, 130000, 120000], "Cu from the precursor alone, if its residues can form solids, and its carbon graphite, with no barrier": [1000, 2500, 14000, 65000, 130000, 130000, 120000], "C left in broken ligands by its first dose": [0, 0, 0, 0, 0, 0, 0], "at_125_°C_where_the_cycles_give_no_growth": {"left_on_each_nm2": {"O*": 8.9, "CuO(dmap)*": 1.4, "CH2C(O)CHNCHO*": 0.81, "N*": 0.69}, "most_limiting_step": "The face is still slowly filling with N, of which the doses remove less than they bring."}}, "r²SCAN+rVV10": {"outcomes": {"50 to 125 °C": "no growth of Cu, with solid CuO favoured", "150 °C": "no growth of Cu, with solid C favoured", "175 to 200 °C": "no growth of Cu, with solid CuO favoured", "225 °C": "unlimited growth, with solid C favoured", "250 °C": "unlimited growth", "275 to 650 °C": "unlimited growth, with solid C favoured"}, "°C": [100, 150, 200, 250, 300, 350, 400], "Cu in a cycle": [0, 0, 0.079, 18000, 77000, 130000, 120000], "Cu from the precursor alone, with no sink for its carbon": [330, 760, 5400, 22000, 82000, 130000, 120000], "Cu from the precursor alone, if its residues can form solids, and its carbon graphite, with no barrier": [330, 760, 5400, 22000, 82000, 130000, 120000], "still_changing_in_the_last_cycle": "225 °C", "earlier_cycles_that_did_grow_where_the_last_doesn't,_if_ten_or_more": {"200 °C": 13}, "C left in broken ligands by its first dose": [0, 0.13, 0.042, 0.024, 0.014, 0.0089, 0.43], "at_200_°C_where_the_cycles_give_no_growth": {"left_on_each_nm2": {"O*": 8.9, "N*": 1.9, "CuO(dmap)*": 1.6, "CN*": 0.1}, "most_limiting_step": "CuO(dmap)* → CuO* + dmap*, in the dose and purge of Cu(dmap)2. Its barrier on the bare face is 0.95 eV. Made ten times faster both ways, it raises the growth a few cycles later from 0.079 to 0.53, the most of 28 tried that pile up no residue. Over the last 20 of 200 more cycles the mean growth is 0.54 with that haste, and 0.079 without."}}, "optB88-vdW": {"outcomes": {"50 to 100 °C": "no growth of Cu, with solid CuO favoured", "125 to 200 °C": "unlimited growth, with solid Cu3N (which is unstable to its elements at 300 °C, and so stands for an impure film) favoured", "225 to 375 °C": "unlimited growth", "400 °C": "unlimited growth, with solid C favoured", "425 to 650 °C": "unlimited growth"}, "°C": [100, 150, 200, 250, 300, 350, 400], "Cu in a cycle": [0, 830, 8100, 37000, 120000, 130000, 120000], "Cu from the precursor alone, with no sink for its carbon": [88, 910, 8300, 38000, 120000, 130000, 120000], "Cu from the precursor alone, if its residues can form solids, and its carbon graphite, with no barrier": [88, 910, 8300, 38000, 120000, 130000, 120000], "C left in broken ligands by its first dose": [0, 0, 0, 0, 0, 0, 0], "at_100_°C_where_the_cycles_give_no_growth": {"left_on_each_nm2": {"O*": 8.9, "CuO(dmap)*": 1.6, "CH3N(CH2)CHO*": 0.8, "CH2C(O)CHNCHO*": 0.17}}}, "RPBE": {"outcomes": {"50 to 375 °C": "no growth of Cu, with solid Cu2O favoured", "400 to 650 °C": "no growth of Cu"}, "°C": [100, 150, 200, 250, 300, 350, 400], "Cu in a cycle": [0, 0, 0, 0, 0, 0, 0], "Cu from the precursor alone, with no sink for its carbon": [0, 0, 0, 0, 0, 0, 0], "Cu from the precursor alone, if its residues can form solids, and its carbon graphite, with no barrier": [0, 0, 0, 0, 0, 0, 0], "C left in broken ligands by its first dose": [0, 0, 0, 0, 0, 0, 0], "at_400_°C_where_the_cycles_give_no_growth": {"left_on_each_nm2": {"O*": 6.7}, "most_limiting_step": "Cu(dmap)2* + O* → Cu(CH3N(CH3)CH2C(CH3)O)(dmap)* + OH*, in the dose and purge of Cu(dmap)2. Its barrier on the bare face is 0.86 eV. Made ten times faster both ways, it raises the growth a few cycles later from 5.7e-06 to 3.2e-05, the most of 14 tried that pile up no residue. Over the last 20 of 200 more cycles the mean growth is 3.2e-05 with that haste, and 5.7e-06 without."}}, "rev-vdW-DF2, if every adsorbate crowds every other": {"50 to 375 °C": "no growth of Cu, with solid CuO favoured", "400 °C": "no growth of Cu, with solid Cu2O favoured", "425 to 650 °C": "unlimited growth"}}, "one_simulated_cycle": {"about": "Cycle 100 of rev-vdW-DF2's simulation at 150 °C, on each nm². Only the largest amounts are given.", "doses": [{"dose": "Cu(dmap)2", "gases_given_off_less_taken_up": {"CH3N(CH3)CH2C(CH3)O(g)": 3800, "Cu(dmap)2(g)": -2000, "H2(g)": 1900, "Hdmap(g)": 91, "H2O(g)": 8.7, "CH3N(CH3)CHO(g)": 0.051, "CH3NCO(g)": 0.011}, "left_after_its_purge": {"N*": 0.17, "CH3C(O)O*": 0.071}}, {"dose": "O2", "gases_given_off_less_taken_up": {"O2(g)": -4.5, "CO2(g)": 0.091, "HCHO(g)": 0.077, "H2O(g)": 0.055, "HCN(g)": 0.0098}, "left_after_its_purge": {"O*": 8.9, "N*": 0.17}}]}, "simulated_window_up_to_400_°C": {"rev-vdW-DF2": "none", "r²SCAN+rVV10": "none", "optB88-vdW": "none", "RPBE": "none", "agreement": "No functional has one.", "rev-vdW-DF2, if every adsorbate crowds every other": "none", "solids_within_a_cycle": "At 150 °C rev-vdW-DF2 favours solid CuO after O2, by 0.31 eV an atom. The model keeps such atoms on top, for another dose to remove, so a real film may be less pure, or that solid."}}